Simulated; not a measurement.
{"series": "Loss of a proton from Bi(III) with 1 × L, at a net charge of 0", "what_changes": "the ligand L", "about": "These values are gathered from the members' own records, and the series may have further members that aren't given here. A pair of members is compared in the methods that have both. The methods disagree on it if two put it in opposite orders, each by more than any stated margin, and it's otherwise too close to tell if one is within that margin. Signs are counted likewise. A percentage is null where the mean size is within the margin. Agreement between methods doesn't show that they're right.", "quantities": [{"quantity": "pKa, with 12 outer waters", "methods_and_checks": ["Single points in def2-TZVPD and SMD water, with any CCSD(T) in a local approximation (DLPNO) and near its basis limit, on B3LYP-D4's structures and vibrations of the lowest forms that a learned potential proposed, at 25 °C. Any CCSD(T) has ωB97M-V's outer waters. All methods share their arrangements, which scatter by about 6 kJ/mol a solute, so small differences between members may be chance. Against 183 pKa values of complexes and oxoacids that were measured, or follow from measured constants, ωB97M-V's values with 12 outer waters were 1.6 powers of ten off on average (26% of their mean size), with a mean error of −0.3. The other methods' average misses were: PBE0-D3(BJ) 2.2, r²SCAN-D4 2.6, CCSD(T) 2.1 (on 81). Between like-charged cases that differ only in the ion or the ligand, the 1548 changes were off by 55% of their measured mean size, and 90% of the 1221 of a power of ten or more had the right sign. Within one oxidation state, the 563 changes were off by 80% of their measured mean size, and 85% of the 362 of a power of ten or more had the right sign. The check of ωB97M-V, whose marks were 2 powers of ten, 50% and 85%, was missed. "], "members": [{"member": "1-hydroxyethane-1,1-diphosphonate", "note": "[Bi(C₂H₅O₇P₂)(H₂O)₄] + H₂O ⇌ [Bi(C₂H₅O₇P₂)(OH)(H₂O)₄]⁻ + H⁺.", "ωB97M-V": 4.6, "PBE0-D3(BJ)": 6.0, "r²SCAN-D4": 4.5}, {"member": "citrate", "note": "[Bi(C₆H₅O₇)(H₂O)₄] ⇌ [Bi(C₆H₄O₇)(H₂O)₃]⁻ + H₂O + H⁺.", "ωB97M-V": 4.5, "PBE0-D3(BJ)": 4.6, "r²SCAN-D4": 4.0}], "agreement": {"margin": 0.5, "all methods": {"on_each_member's_sign": {"agree": 2, "disagree": 0}, "on_each_pair's_order": {"agree": 0, "disagree": 0, "too_close_to_tell": 1}}, "PBE0-D3(BJ) against ωB97M-V": {"on_each_member's_sign": {"agree": 2, "disagree": 0}, "on_each_pair's_order": {"agree": 0, "disagree": 0, "too_close_to_tell": 1}, "mean_difference": 0.75, "mean_absolute_difference_as_percent_of_the_mean_size": 16.5, "mean_absolute_difference_in_changes_between_members_as_percent_of_their_mean_size": null}, "r²SCAN-D4 against ωB97M-V": {"on_each_member's_sign": {"agree": 2, "disagree": 0}, "on_each_pair's_order": {"agree": 0, "disagree": 0, "too_close_to_tell": 1}, "mean_difference": -0.3, "mean_absolute_difference_as_percent_of_the_mean_size": 6.6, "mean_absolute_difference_in_changes_between_members_as_percent_of_their_mean_size": null}}}, {"quantity": "pKa, with no outer waters", "methods_and_checks": ["Single points in def2-TZVPD and SMD water, with any CCSD(T) in a local approximation (DLPNO) and near its basis limit, on B3LYP-D4's structures and vibrations of the lowest forms that a learned potential proposed, at 25 °C. Each species' form was chosen by ωB97M-V, allowing for outer waters, and so needn't be its lowest without them, or in another method. Against 184 pKa values of complexes and oxoacids that were measured, or follow from measured constants, ωB97M-V's values with no outer waters were 3.7 powers of ten off on average (61% of their mean size), with a mean error of −1.6. The other methods' average misses were: PBE0-D3(BJ) 3.7, r²SCAN-D4 3.6, LC-ωPBE-D3(BJ) 3.8, CCSD(T) 4.3 (on 98). Between like-charged cases that differ only in the ion or the ligand, the 1583 changes were off by 91% of their measured mean size, and 87% of the 1256 of a power of ten or more had the right sign. Within one oxidation state, the 564 changes were off by 118% of their measured mean size, and 85% of the 363 of a power of ten or more had the right sign. The check of ωB97M-V, whose marks were 2 powers of ten, 50% and 85%, was missed. "], "members": [{"member": "1-hydroxyethane-1,1-diphosphonate", "note": "[Bi(C₂H₅O₇P₂)(H₂O)₄] + H₂O ⇌ [Bi(C₂H₅O₇P₂)(OH)(H₂O)₄]⁻ + H⁺.", "ωB97M-V": 3.9, "PBE0-D3(BJ)": 6.4, "r²SCAN-D4": 4.9, "LC-ωPBE-D3(BJ)": 6.6}, {"member": "citrate", "note": "[Bi(C₆H₅O₇)(H₂O)₄] ⇌ [Bi(C₆H₄O₇)(H₂O)₃]⁻ + H₂O + H⁺.", "ωB97M-V": 4.2, "PBE0-D3(BJ)": 7.7, "r²SCAN-D4": 6.4, "LC-ωPBE-D3(BJ)": 7.1}], "agreement": {"margin": 0.5, "all methods": {"on_each_member's_sign": {"agree": 2, "disagree": 0}, "on_each_pair's_order": {"agree": 0, "disagree": 0, "too_close_to_tell": 1}}, "PBE0-D3(BJ) against ωB97M-V": {"on_each_member's_sign": {"agree": 2, "disagree": 0}, "on_each_pair's_order": {"agree": 0, "disagree": 0, "too_close_to_tell": 1}, "mean_difference": 3.0, "mean_absolute_difference_as_percent_of_the_mean_size": 74.1, "mean_absolute_difference_in_changes_between_members_as_percent_of_their_mean_size": null}, "r²SCAN-D4 against ωB97M-V": {"on_each_member's_sign": {"agree": 2, "disagree": 0}, "on_each_pair's_order": {"agree": 0, "disagree": 0, "too_close_to_tell": 1}, "mean_difference": 1.6, "mean_absolute_difference_as_percent_of_the_mean_size": 39.5, "mean_absolute_difference_in_changes_between_members_as_percent_of_their_mean_size": null}, "LC-ωPBE-D3(BJ) against ωB97M-V": {"on_each_member's_sign": {"agree": 2, "disagree": 0}, "on_each_pair's_order": {"agree": 0, "disagree": 0, "too_close_to_tell": 1}, "mean_difference": 2.8, "mean_absolute_difference_as_percent_of_the_mean_size": 69.1, "mean_absolute_difference_in_changes_between_members_as_percent_of_their_mean_size": null}}}]}